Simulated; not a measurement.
{"formula": "LiCa4B3N6", "space_group": "Im-3m", "property": "surface energy and band edges", "of": {"face": "(2 1 1)", "terminations": ["2 N, with Ca2B2 at 0.54 Å beneath it as cut", "N, with LiCa2B at 1.09 Å beneath it as cut"]}, "method": {"name": "r²SCAN on a slab", "program": "dft"}, "notes": ["The cut isn't flat, but goes round some atoms.", "The cut breaks 19.5 Ca–N (2.54 Å) and 6.5 Li–N (2.21 Å) bonds per nm², for the two new faces together.", "The slab's two sides differ, so its energy and stress are their means, and any pair of numbers is in the order of the terminations.", "The slab is bare and stoichiometric. A learned potential (PET-OMat) chose its cut.", "The remaining notes are on the crystal's structure and ground state.", "The gap in r²SCAN is typically 20 to 30% too narrow, by our tests."], "caution": "Some of these results are doubtful; see the notes after them.", "values": {"mean_surface_energy_J_per_m2": null, "ionisation_energy_eV": null, "electron_affinity_eV": null}, "structure": {"cell": {"a": 7.085}, "sites": [["Li", "2a", 0, 0, 0], ["Ca", "8c", 0.25, 0.25, 0.25], ["B", "6b", 0, 0.5, 0.5], ["N", "12e", 0.312, 0, 0]], "relaxed_in": "r²SCAN", "starting_structure": "a measured one from the Crystallography Open Database", "slab": {"atoms": 84, "thickness_A": 17.4, "surface_cell": {"a": 6.14, "b": 10.02, "gamma": 90.0}}}, "ground_state": {"method": "r²SCAN", "program": "dft", "energy_above_hull_meV_per_atom": 0, "magnetic_order": "none"}, "notes_on_the_results": {"notes": ["As cut, the slab has an electric field inside, from a polar cut or from charge that passes between its sides, and it wasn't relaxed. Another termination of this face needn't have one. Such a field tilts a slab's levels, and makes its energy depend on its thickness. So its figures are unreliable, and none is given as a value."], "on_the_method": {"known_error": "None applies, since it gives no value."}}, "run_times": {"this_property": ["The learned potential PET-OMat, first guess at the structure, which DFT may not use (14 atoms): 8 s on 4 vCPUs (AMD EPYC).", "The learned potential PET-OMat, screening and relaxations of candidate slabs, 5 runs (at most 128 atoms): from 2.9 min (1 face) to 5.6 min (8 faces) on 16 vCPUs, summing to 20 min.", "r²SCAN single point, 12 runs: from 15 s (70 atoms, 9 k-points, cell with vacuum) to 6.8 min (112 atoms, 64 k-points, cell with vacuum) on 16 vCPUs, summing to 23 min.", "r²SCAN single point, 5 runs: from 6 s (14 atoms, 80 k-points) to 24 s (42 atoms, 9 k-points, cell with vacuum) on 4 vCPUs (AMD EPYC), summing to 85 s.", "r²SCAN single point, 4 runs (14 atoms): from 4 s (63 k-points) to 2.6 min (1,260 k-points) on 4 vCPUs, summing to 3.9 min.", "r²SCAN single point (14 atoms, 1,242 k-points): 45 s on 16 vCPUs (AMD EPYC).", "r²SCAN relaxation in a fixed cell, 4 runs (9 k-points, cell with vacuum): from 17 s (42 atoms, 5 steps) to 2.0 min (112 atoms, 8 steps) on 16 vCPUs (AMD EPYC), summing to 3.4 min.", "r²SCAN single point with band energies, 2 runs (9 k-points, cell with vacuum): 29 s (70 atoms, bands at 10 k-points) and 1.9 min (112 atoms, bands at 15 k-points) on 16 vCPUs (AMD EPYC).", "r²SCAN single point with band energies, 2 runs (14 atoms, bands at 1 k-point): 4 s (4×4×4 k-mesh) and 4 s (32 k-points) on 4 vCPUs (AMD EPYC).", "HSE06 single point with band energies (14 atoms, 4×4×4 k-mesh, bands at 1 k-point): 10 s on 16 vCPUs (AMD EPYC).", "HSE06 single point (42 atoms, 4 k-points, cell with vacuum): 23 s on 16 vCPUs (AMD EPYC).", "Together these used 14 vCPU-hours.", "These runs were for 5 cuts of its faces together."]}}